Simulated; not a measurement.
{"property": "adsorption energy", "adsorbate": "HfCp2Cl2", "adsorbate_name": "dichlorobis(cyclopentadienyl)hafnium", "adsorbate_formula": "C10H10Cl2Hf", "surface": "TiN(111), with a full layer of O in the places of the next N", "series": ["Adsorption of compounds of Hf on TiN(111), with a full layer of O in the places of the next N, changing the ligands", "Adsorption of HfCp2Cl2 on TiN(111), changing how the surface is ended"], "definition": "The energy of the slab with one adsorbate, less those of the relaxed clean slab and the free adsorbate, so that a negative one means binding. It has no zero-point, thermal or spin–orbit term.", "method": "Plane-wave PAW DFT, with a dipole correction and Gaussian smearing of 0.2 eV, extrapolated to none. r²SCAN+rVV10 relaxed the slabs at a cutoff of 570 eV with a shifted 2×2 mesh, and their energies are single points with a shifted 3×3 mesh. rev-vdW-DF2 and vdW-DF2 each relaxed the lowest structure and its references again, with no search of its own (so a looser form may be lower in it) and with the slab scaled to its own lattice, at 510 eV (570 for vdW-DF2). The free adsorbate is in a box, at Γ with 0.01 eV of smearing, relaxed from a conformer that the learned potential OrbMol chose. The DFT code's cutoffs are the middle of a smooth edge, and its single points have its search for lower electronic states. The slab's runs have no spin.", "slab": "The slab was cut from the bulk crystal, with 7 atomic layers, of which 4 are Ti. The lowest 3 are held at the bulk's places. A held layer of O covers its back. Its cell has 48 Ti, 36 N and 24 O, and one adsorbate on one side, which is 1.08 per nm².", "search": "The learned potential PET-MAD with D3 and another learned potential proposed poses from 240 starts and 48 further moves. DFT took a few steps in 14 trials, and went on to relax 3. The search was for the whole molecule, and didn't look for its reactions, whose products may lie much lower. A further search with PET-MAD, from 80 more starts, let the molecule's ligands slip on its metal, and DFT's trials include its best whole poses. Starts were put in contact, so a barrier may lie between the gas and a structure here.", "known_errors": "This sort of face wasn't checked against measurements. On others r²SCAN+rVV10 mostly bound small adsorbates too strongly, with mean errors of 23% for atoms, radicals and CO on bare metals, 31% for other molecules there and 41% on bare conducting compounds. Against the RPA on its own structures, on Cu, Ru, Mo and TiN, r²SCAN+rVV10 bound molecules more strongly by 0.42 eV on average (44%, in 38 cases), and atoms and radicals by 0.45 eV (12%, in 17). rev-vdW-DF2 did so by 21% and 13%. In 70 random cases, two searches that were at least as thorough as this one differed by over 0.05 eV in five (by up to 1.2 eV, or about 50%), and in a sixth only one of them found a minimum with the molecule whole. So a lower structure is missed in a few per cent or more. In 25 cases, 1.3 to 2 times the area moved the energy by 0.02 eV on average (1%), and 0.19 at most. On ten metallic faces two more held layers moved CO's and O's energies by 0.06 eV on average (2%), and by 0.13 at most.", "notes": ["The full, ordered layer is an idealised ending."], "adsorption_energy_eV": {"r²SCAN+rVV10": -0.93, "rev-vdW-DF2": -0.77, "vdW-DF2": -1.39}, "agreement": "The 3 functionals agree on the sign. They span 0.62 eV, or 67% of r²SCAN+rVV10's value.", "in_r²SCAN+rVV10": {"geometry": {"about": "A bond here is a distance within 0.4 Å of the sum of two covalent radii, or 0.3 Å with H.", "binding": "1 of its Cl is bonded to 1 Ti of the surface. Within the slab 3 Ti–N bonds opened.", "bonds_to_the_surface": {"adsorbate Cl (which had bonds to 1 Hf) to surface Ti (which had 3 N and 3 O among its neighbours)": {"ang": [2.38], "bond_index_ICOBI": [0.55]}}, "height_of_its_lowest_C_over_the_outermost_O_ang": 2.86, "its_most_changed_bonds_free_and_adsorbed_ang": {"Hf–Cl": [[2.395, 2.578], [2.396, 2.39]], "Hf–C": [[2.526, 2.487], [2.494, 2.458], [2.519, 2.486], [2.492, 2.46]], "C–C": [[1.408, 1.422], [1.407, 1.416], [1.408, 1.415], [1.408, 1.415]]}, "largest_move_in_the_slab_but_for_H_ang": {"Ti": 1.55}, "shortest_distance_to_its_periodic_images_ang": 4.97}, "parts_of_the_energy_eV": {"straining_the_slab": 1.5, "straining_the_adsorbate": 0.23, "between_its_periodic_images_without_the_slab": -0.08, "joining_the_two_in_those_shapes": -2.58}, "rVV10's_term_within_the_whole_eV": -0.54, "bader_charges_e": {"net_on_the_adsorbate's_atoms": 0.15, "at_its_closest_bonds_before_and_after": {"adsorbate Cl (which had bonds to 1 Hf)": [-0.67, -0.66], "surface Ti (which had 3 N and 3 O among its neighbours)": [2.09, 2.17]}}, "dipole_of_the_free_adsorbate_debye": 4.33, "work_function_clean_and_covered_eV": [5.64, 3.76], "d_band_centre_of_the_clean_site_from_the_fermi_level_eV": {"Ti": 0.7}, "other_relaxed_structures": [{"binding": "1 of its Cl is bonded to 1 Ti of the surface. Within the slab 3 Ti–N bonds opened.", "closest_bonds": ["adsorbate Cl (which had bonds to 1 Hf) to surface Ti (which had 3 N and 3 O among its neighbours), 2.38 Å"], "energy_from_the_same_zero_eV": -0.9}, {"binding": "No atom of it is within bonding distance of the surface, and it has no ordinary hydrogen bond.", "energy_from_the_same_zero_eV": -0.71}], "structure": {"about": "In Å, from the slab's nearest atom, with z along the outward normal.", "cell_ang": [[10.347, 0.0, 0.0], [-5.174, 8.961, 0.0], [0.0, 0.0, 30.0]], "adsorbate": ["Hf -1.56 -1.50 4.03", "C -2.98 -3.07 2.76", "C -1.71 -3.67 2.81", "C -1.41 -3.97 4.16", "C -2.52 -3.59 4.95", "C -3.49 -3.02 4.09", "H -3.49 -2.74 1.87", "H -1.07 -3.86 1.96", "H -0.49 -4.40 4.53", "H -2.59 -3.67 6.02", "H -4.46 -2.65 4.38", "C -2.97 0.12 2.79", "C -3.44 0.08 4.13", "C -2.43 0.63 4.96", "C -1.33 0.98 4.14", "C -1.67 0.68 2.80", "H -3.51 -0.20 1.91", "H -4.41 -0.25 4.45", "H -2.47 0.72 6.03", "H -0.39 1.38 4.48", "H -1.05 0.84 1.93", "Cl -0.44 -1.52 6.14", "Cl 0.74 -1.52 2.85"], "nearest_atoms_of_the_slab": ["O 0.00 0.00 0.00", "Ti 0.87 -1.51 0.48", "O 0.00 -3.02 0.00", "O -2.58 -1.51 -0.12", "O -5.14 -3.00 -0.13", "O -5.14 -0.01 -0.13", "O -2.58 1.48 -0.14", "O -2.58 -4.50 -0.14", "O 0.01 2.97 -0.14", "O 0.00 -6.00 -0.14", "Ti -4.29 -1.49 -1.04", "Ti -1.70 -0.05 -1.18", "Ti -1.70 -2.96 -1.18", "O 2.61 -1.51 0.02", "Ti -4.30 -4.48 -1.05", "Ti -4.29 1.49 -1.05", "Ti -1.71 2.99 -1.00", "Ti -1.71 -5.99 -0.99", "Ti 0.90 1.45 -1.17", "Ti 0.90 -4.46 -1.17", "N -0.90 -1.51 -2.36", "N 1.76 -3.04 -2.35", "N 1.76 0.03 -2.35"]}}, "as_the_other_functionals_relaxed_it": {"rev-vdW-DF2": {"lattice_longer_by_percent": 0.1, "bond_from_its_Cl_to_Ti_ang": 2.39}, "vdW-DF2": {"lattice_longer_by_percent": 2.5, "bond_from_its_Cl_to_Ti_ang": 2.44}}, "orbital_levels_from_the_vacuum_eV": {"about": "An empty level within 1.2 eV of the vacuum is left out.", "r²SCAN+rVV10": {"free_adsorbate": {"highest_filled": -6.08, "lowest_empty": -2.2}}}, "runs_below": "They are those on the slab with its adsorbate, and any that ran out of memory. The references' had like inputs, and are left out with their warnings. The first steps were stopped after six on purpose, which the DFT code can call a failure.", "run_times": ["relaxations with a learned potential, and not DFT (131 atoms): 57 s on one shared H100.", "search for poses with the learned potential PET-MAD-S 1.6.0 and D3, 2 runs (131 atoms): 1,673 to 2,314 s each on 16 vCPUs (AMD EPYC).", "r²SCAN+rVV10 first steps from several poses in the DFT code, 4 runs (131 atoms): 466 to 1,798 s each on 8 vCPUs (AMD EPYC, Intel Xeon).", "r²SCAN+rVV10 relaxation, 3 runs (131 atoms): 137 to 656 s each on 8 vCPUs (AMD EPYC).", "run in the DFT code that needed more memory, 2 runs: 558 to 1,774 s each on 8 vCPUs (AMD EPYC, Intel Xeon).", "r²SCAN+rVV10 single point (131 atoms): 1,428 s on 16 vCPUs (Intel Xeon).", "r²SCAN+rVV10 single point, 2 runs (131 atoms): 648 to 692 s each on 8 vCPUs (AMD EPYC).", "rev-vdW-DF2 relaxation (131 atoms): 478 s on 8 vCPUs (AMD EPYC).", "rev-vdW-DF2 single point (131 atoms): 154 s on 8 vCPUs (Intel Xeon).", "vdW-DF2 relaxation (131 atoms): 692 s on 8 vCPUs (AMD EPYC).", "vdW-DF2 single point (131 atoms): 281 s on 16 vCPUs (Intel Xeon)."]}